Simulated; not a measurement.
{"formula": "BaMo(AsO4)2", "space_group": "P-3", "property": "a calculation that gave no result", "of": {"calculation": "magnetocrystalline anisotropy", "settings": {"functional": "r2SCAN", "self-consistent": false}}, "method": {"name": "magnetocrystalline anisotropy, for the crystal as relaxed in r²SCAN+U (U = 2.7 eV on Mo)", "program": "dft"}, "notes": ["The remaining notes are on the crystal's structure and ground state.", "The gap in r²SCAN+U may be too narrow, but a U on Mo or W can also open a gap in a crystal that is really a metal.", "r²SCAN+U can choose the wrong magnetic order, or give one to a crystal that really has none."], "structure": {"cell": {"a": 5.048, "c": 7.921}, "sites": [["Ba", "1a", 0, 0, 0], ["Mo", "1b", 0, 0, 0.5], ["As", "2d", "1/3", "2/3", 0.2746], ["O", "2d", "1/3", "2/3", 0.0649], ["O", "6g", 0.034, 0.3289, 0.3407]], "relaxed_in": "r²SCAN+U (U = 2.7 eV on Mo)", "starting_structure": "a calculated one from the Alexandria database"}, "ground_state": {"method": "r²SCAN+U", "program": "dft", "energy_above_hull_meV_per_atom": 16, "magnetic_order": "antiferromagnetic"}, "notes_on_the_results": {"notes": ["The anisotropy is not settled, since second variation couldn't be solved, and self-consistent runs alone aren't made for an order of so low a symmetry. The finest k-mesh has 48 points, with a smearing of 0.05 eV."]}, "run_times": {"this_calculation": ["r²SCAN single point with force-theorem magnetic anisotropy, stopped by an error (24 atoms, 45 k-points, spin-polarised): 57 s on 16 vCPUs (AMD EPYC).", "r²SCAN single point, 2 runs (24 atoms, spin-polarised): 22 s (45 k-points) and 22 s (48 k-points) on 16 vCPUs (AMD EPYC).", "pymatgen, Ewald sums of magnetic dipoles: 1 s on 4 vCPUs (AMD EPYC).", "Together these used 27 vCPU-minutes."]}}